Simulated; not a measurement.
{"fragment": "(CH3)2NNH2", "formula": "C2H8N2", "covered_by": "O*, 12 in the cell, or 10.7 a nm²", "face": "Mo(110)", "about": "Part of a network of reactions for the thermal atomic layer deposition of Mo on itself. The slab was cut from the crystal at rev-vdW-DF2's lattice (a = 3.149 Å), and is 6.7 Å thick, with its lowest 50% of atoms held. In rev-vdW-DF2's tests of this slab with Cl, CO and an adatom, a finer k-mesh than the energies' moved an energy of adsorption by up to 0.03 eV (1.5%), a wider cell (where the site was the same) by 0.02 eV (0.8%), and more held layers by 0.02 eV (0.9%), where the percentages are of those energies' mean size. ", "method": "Plane-wave PAW DFT in our DFT code. rev-vdW-DF2 made the structures and vibrations, from starts that learned potentials proposed, and r²SCAN+rVV10, optB88-vdW and RPBE are single points on those structures. optB88-vdW is close kin to rev-vdW-DF2, so their agreement shows little. RPBE has no dispersion, so it binds large fragments too weakly, to the slab and to each other. A star marks what is adsorbed. Energies are electronic, with no zero-point energy unless they say so. PET-MAD ran with D3 dispersion. The slab is Mo64, with its lowest 32 atoms held, in a cell of 1.12 nm² by 25 Å, with a dipole correction. Its k-mesh is 2×2 shifted for structures and 3×3 for energies, which are extrapolated from a Gaussian smearing of 0.2 eV. Each energy had a search for lower electronic states. rev-vdW-DF2's also tested for a magnet, and the other methods have spin only where it found one. In a bond or a structure the slab's atoms are marked (s) and the layer's (l), and z is from the slab's highest atom under the layer alone. Atoms count as bonded within 1.22 times the sum of their covalent radii plus 0.1 Å, and hollows of different stacking aren't told apart. Wavenumbers are with the slab held still, so by the reduced mass the stretch of a bond to one of its atoms is too low, by up to about half where that atom is much the lighter. The layer is held still too, so the stretch of a heavy atom's bond to one of its light atoms can be several times too low. The layer's copies are spectators, and whatever the equation names is added to them. Every structure has that same count, which stay whole on the slab but are arranged anew, and its energy is taken against the layer alone, as its own search arranged it, which needn't be the lowest way. What is added can squeeze the spectators into the rest of a small cell, which can cost more than on a wide face at this coverage. Only a metal atom that is added, bare or in a complex, may bond to spectators, and not if one of its ligands is their like. Any other bond to one counts as another species, and so as another step. Whether such a layer would form, or last at a process's temperature, isn't tested here.", "the_layer_alone_in_rev-vdW-DF2": {"copies_by_their_bonds": {"O to 3 Mo": 11, "O to 4 Mo": 1}}, "known_errors": ["Against 9 binding energies of H, O and small molecules on Ru, Rh and Ir, derived from measurements, the mean absolute error was 0.33 eV (29% of the mean size) in rev-vdW-DF2, 0.49 (43%) in r²SCAN+rVV10, 0.33 (29%) in optB88-vdW and 0.29 (25%) in RPBE. In rev-vdW-DF2, all of them were too strong. RPBE's error is mostly that of NH₃ and two alkanes, which it binds too weakly or not at all. In rev-vdW-DF2, 7 differences between them of over 0.2 eV (0.61 on average) were 25% off, and 100% had the right sign. So rev-vdW-DF2 missed our pass mark (0.2 eV and 25%, with differences under 50% off and 85% right in sign). Trends between faces are barely tested. No measured case had a halogen, a precursor or a large ligand, or was on Mo or a compound.", "That check is of clean faces. Among spectators only two values were checked, water's binding among O on Ru and CO's barrier to burning among O on Rh (with 0.44 of a layer, against the measured 0.5), and the mean absolute error was 0.18 eV (20% of the mean size) in rev-vdW-DF2, 0.33 (37%) in r²SCAN+rVV10, 0.18 (21%) in optB88-vdW and 0.27 (30%) in RPBE. These are too few for a pass.", "A lower arrangement may exist. A fragment that is no step's reactant has seldom had such a start.", "Of 161 random states and tops on covered faces, a search twice as long from another seed found one lower by over 0.1 eV for 29 (18%), by 1.12 eV at most, and only a higher one for 25. It found one for 1 of the 2 that had none.", "In 14 random cases with no spin in the narrower cells, VASP's r²SCAN+rVV10 gave the saddles' heights over their two ends within 0.008 eV of this program's on average (1.0% of their mean size), and 0.04 eV at worst."], "search": "The learned potential PET-MAD relaxed 72 starts, and then 32 changes to the lowest. Another learned potential relaxed the lowest again. DFT relaxed 5 of the proposed structures.", "reaction": "(CH3)2NNH2(g) → (CH3)2NNH2*", "its_energy_eV": {"covered": {"rev-vdW-DF2": -1.96, "r²SCAN+rVV10": -2.12, "optB88-vdW": -2.03, "RPBE": -0.57, "range": "1.55 eV, 93% of their mean size (0.16 eV without RPBE)", "signs": "agree"}, "clean": {"rev-vdW-DF2": -1.78, "r²SCAN+rVV10": -1.97, "optB88-vdW": -1.8, "RPBE": -0.61}}, "rise_from_the_clean_face_eV": {"rev-vdW-DF2": -0.18, "r²SCAN+rVV10": -0.15, "optB88-vdW": -0.22, "RPBE": 0.04, "range": "0.26 eV, 176% of their mean size (0.07 eV without RPBE)", "signs": "differ, but only by RPBE's"}, "in_rev-vdW-DF2": {"bonded": "N to 1 Mo (×2)", "bonded_on_the_clean_face": "N to 1 Mo (×2)", "bonds_to_the_slab_Å": {"N5–Mo(s)": [2.41], "N10–Mo(s)": [2.3]}, "own_bonds_Å": {"C1–N5": 1.49, "N5–C6": 1.49, "N5–N10": 1.48}, "bader_charge_e": 0.21, "bader_charges_e": {"C1": 0.26, "N5": -0.68, "C6": 0.27, "N10": -0.74}, "work_function_eV": {"the_layer_alone": 5.94, "with_it": 4.52}, "wavenumbers_cm-1": "98 120 140 192 222 277 282 345 429 447 532 586 773 912 965 1076 1090 1109 1176 1194 1311 1382 1409 1424 1430 1447 1454 1560 2916 2922 3018 3028 3052 3070 3229 3321", "to_the_nearest_spectators_Å": ["H2–O(l) 2.18", "H11–O(l) 2.18", "H7–O(l) 2.42"], "structure_Å": "C1 0.00 0.00 3.07; H2 0.96 0.27 2.63; H3 -0.64 0.89 3.09; H4 0.14 -0.38 4.10; N5 -0.69 -1.02 2.24; C6 -1.93 -1.43 2.95; H7 -2.61 -0.58 2.97; H8 -1.67 -1.72 3.99; H9 -2.40 -2.28 2.45; N10 0.17 -2.22 2.09; H11 1.15 -1.92 2.26; H12 -0.09 -2.93 2.80; Mo(s) -1.10 -0.42 -0.05; Mo(s) -0.15 -2.98 -0.05; O(l) 2.08 1.28 1.05; O(l) 2.87 -1.30 1.08; O(l) -2.77 0.77 0.96"}, "run_times": ["a search for a fragment's layers with the learned potential PET-MAD (89 atoms): 1,288 s on 16 vCPUs (AMD EPYC).", "anneals by molecular dynamics, and relaxations with a learned potential, and not DFT (76 atoms): 125 s on one shared H100.", "relaxations with a learned potential, and not DFT, 2 runs (76 to 88 atoms): 1 to 2 s each on one shared H100.", "rev-vdW-DF2 relaxation of a slab in our DFT code, 10 runs (76 to 88 atoms): 40 to 279 s each on 16 vCPUs (AMD EPYC, Intel Xeon).", "rev-vdW-DF2 single point on a slab in our DFT code, with a search for lower electronic states, 4 runs (76 to 88 atoms): 20 to 913 s each on 16 vCPUs (AMD EPYC, Intel Xeon).", "a search for a fragment's poses with the learned potential PET-MAD (76 atoms): 251 s on 16 vCPUs (AMD EPYC).", "a search for a fragment's poses among spectators with the learned potential PET-MAD (88 atoms): 278 s on 16 vCPUs (Intel Xeon).", "r²SCAN+rVV10 single point on a slab in our DFT code, with a search for lower electronic states, 2 runs (76 to 88 atoms): 150 to 276 s each on 16 vCPUs (AMD EPYC).", "optB88-vdW single point on a slab in our DFT code, with a search for lower electronic states, 2 runs (76 to 88 atoms): 68 to 75 s each on 16 vCPUs (AMD EPYC).", "RPBE single point on a slab in our DFT code, with a search for lower electronic states, 2 runs (76 to 88 atoms): 35 to 51 s each on 16 vCPUs (AMD EPYC).", "rev-vdW-DF2 force constants of an adsorbate by finite differences in our DFT code, 2 runs (88 atoms): 773 to 851 s each on 16 vCPUs (Intel Xeon)."]}